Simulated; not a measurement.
{"formula": "Ag6Mo10O33", "space_group": "P-1", "property": "point defect", "of": {"defect": "O vacancy", "site": ["O", "2i", 0.1054, 0.6686, 0.0218]}, "method": {"name": "DD-RSH-CAM supercell at one k-point, with the atoms held where r²SCAN left them after a search in PBEsol, and corrected for its size", "program": "VASP 6.6.1, with our DFT code for the band gap and the permittivities, and pydefect 0.10.1 for the correction", "known_error": "Seven anion vacancies' levels were 0.2 eV from measured ones on average."}, "notes": ["VASP then ran DD-RSH-CAM on four of the defect's structures and on the perfect cell, with the atoms held. Those are the states that were stable in r²SCAN or might become so, and the hybrid hasn't tested any other charge. The valence-band top is the perfect cell's highest level, moved by r²SCAN's step from its k-point to the true top, and the gap of 4.2 eV is DD-RSH-CAM's by our DFT code. DD-RSH-CAM's share of exact exchange falls from 100% at short range to 20% at long range, which is the inverse of the crystal's electronic permittivity, and is half way between at 0.4 Å. Where a band edge is made of d levels whose shell isn't full, DD-RSH-CAM's gap can be far too wide: by 1 to 3 eV in the monoxides from MnO to NiO (Liu et al., 2020, J. Phys.: Condens. Matter 32, 015502). In our tests it is 0.7 eV too wide in TiO₂, whose shell is empty, and in LiCoO₂, whose cobalt has no moment, it is 6.5 eV where HSE06 gives 4.2.", "The remaining notes are on the crystal's structure and ground state.", "r²SCAN puts Cu's and Ag's filled d levels too high, so such a compound's gap is typically 0.8 to 1.5 eV too narrow, and can close."], "caution": "Some of these results are doubtful; see the notes after them.", "structure": {"cell": {"a": 7.527, "b": 8.18, "c": 11.269, "alpha": 83.68, "beta": 77.36, "gamma": 74.75}, "sites": [["Ag", "2i", 0.1606, 0.478, 0.2098], ["Ag", "2i", 0.347, 0.0146, 0.2474], ["Ag", "2i", 0.494, 0.4472, 0.7621], ["Mo", "2i", 0.0678, 0.7647, 0.5074], ["Mo", "2i", 0.1505, 0.2041, 0.97], ["Mo", "2i", 0.182, -0.0007, 0.6842], ["Mo", "2i", 0.2904, 0.797, 0.9836], ["Mo", "2i", 0.4348, 0.2281, 0.4922], ["O", "1a", 0, 0, 0], ["O", "2i", 0.0302, 0.0115, 0.3764], ["O", "2i", 0.0373, 0.6201, 0.6264], ["O", "2i", 0.0993, 0.1713, 0.7742], ["O", "2i", 0.1054, 0.6686, 0.0218], ["O", "2i", 0.1787, 0.2122, 0.1181], ["O", "2i", 0.1778, 0.6512, 0.3814], ["O", "2i", 0.1864, 0.1756, 0.5188], ["O", "2i", 0.215, 0.8273, 0.7879], ["O", "2i", 0.2574, 0.3539, 0.8887], ["O", "2i", 0.2937, 0.8242, 0.5303], ["O", "2i", 0.327, 0.8006, 0.1301], ["O", "2i", 0.3484, 0.0065, 0.9208], ["O", "2i", 0.3915, 0.3826, 0.5917], ["O", "2i", 0.4049, 0.3306, 0.3531], ["O", "2i", 0.4432, 0.0148, 0.6216], ["O", "2i", 0.4839, 0.6509, 0.9147]], "relaxed_in": "r²SCAN", "starting_structure": "a calculated one from the Materials Project"}, "values": {"host_band_gap_eV": 4.25, "stable_charges": [2, 0], "further_charges_may_be_stable": true, "transition_levels": [{"charges": "+2/0", "above_valence_band_eV": 2.91, "below_conduction_band_eV": 1.34}]}, "ground_state": {"method": "r²SCAN", "program": "our DFT code", "energy_above_hull_meV_per_atom": 15, "magnetic_order": "none"}, "notes_on_the_results": {"notes": ["Charges from +2 to 0 were calculated, in a supercell of 98 atoms whose images lie 9.5 Å apart. There, at one mean-value k-point, away from Γ, VASP relaxed nine defect structures with PBEsol, and then, with r²SCAN, the best at each charge that the defect held. A relaxation stops, often at its first step in the second functional, once it is predicted to gain under 4 meV more in the first or 8 meV in the second, and that gain is counted. One that runs out of steps may have up to 50 meV left. The size correction (after Kumagai and Oba) uses a static permittivity of 12 to 30 by axis. Of three sites it is on the one that is lowest at a charge of +2, by 0.77 and 0.82 eV in PBEsol. Its other charges were started only there, and on another site its levels may differ. Of the 17 sites that O has, only three were calculated.", "As the Fermi level rises through the gap, the defect's charge goes from +2 to 0. (+2/0) lies 2.91 eV above the valence-band top and 1.34 eV below the conduction-band bottom. It takes more than one electron at once, but there the charge +1 lies 0.10 eV higher, so near that a negative U isn't shown. No negative state was found to be stable in the gap.", "Counting from the valence-band top, the study from r²SCAN's energies, in HSE06's gap of 3.1 eV, has (+2/+1) at 2.11 eV; (+1/0) at 2.16 eV. That puts (+2/+1) 1.01 eV and (+1/0) 0.95 eV below HSE06's conduction-band bottom. That study's energy at a charge of +1 isn't plain r²SCAN's, whose self-interaction tends to spread a carrier. The trapped electron's energy is taken from its orbital, as calculated in the same structure without that carrier.", "At a charge of +2, one O atom nearby moves 2.4 Å, into the empty site (so that the vacancy is then on that atom's site), and then has 2 Mo at 1.88 Å. At a charge of 0, its 2 nearest Mo (at first 1.91 Å away) move about 0.15 Å inwards.", "At a charge of +1, DD-RSH-CAM leaves a force of 1.9 eV/Å, net of any in the perfect cell, on an atom of a localised state that misses being stable by 0.10 eV, so that state might gain up to some tenths of an eV by relaxing. With self-interaction taken out, the study in r²SCAN traps an electron 1.01 eV from the conduction-band bottom, at a charge of +1. Methods can differ by half an eV or more on such a carrier, even on one structure.", "No run was made at a negative charge, since the search stops where PBEsol shows no level of the defect's own for more electrons, so such a state isn't ruled out.", "At a charge of +2 the vacancy has moved from the site that is named to a neighbouring one, which may be of another kind. Only the nearest neighbours are listed, so longer bonds may be left out."]}, "run_times": {"this_property": ["Our DFT code, r²SCAN DFPT permittivity and Born charges with their ground state (49 atoms, 32 k-points, further k-points of its own for the field's response): 2.2 min on 16 vCPUs (AMD EPYC).", "Our DFT code, RPA@r²SCAN dielectric matrix at one q-point with its ground state (49 atoms, 1 k-point, 2,721 empty bands, 100 eV screening cutoff): 2.1 min on 16 vCPUs (AMD EPYC).", "Our DFT code, DD-RSH-CAM single point (49 atoms, 18 k-points): 5.4 min on 32 vCPUs (AMD EPYC).", "Our DFT code, DD-RSH-CAM's screened stand-in single point with band energies (49 atoms, 18 k-points, bands at 4 k-points): 10 min on 32 vCPUs (AMD EPYC).", "Our DFT code, r²SCAN single point (49 atoms, 18 k-points): 11 s on 16 vCPUs (AMD EPYC).", "Our DFT code, HSE06 single point with band energies (49 atoms, 18 k-points, bands at 4 k-points): 8.1 min on 32 vCPUs (AMD EPYC).", "Our DFT code, r²SCAN single point with band energies (49 atoms, 32 k-points, bands at 4 k-points): 18 s on 16 vCPUs (AMD EPYC).", "Our DFT code, r²SCAN DFPT Γ-point phonons, permittivity and Born charges with their ground state (49 atoms, 32 k-points, further k-points of its own for the field's response): 8.8 min on 16 vCPUs (AMD EPYC).", "Our DFT code, r²SCAN DFPT Γ-point phonons with their ground state (49 atoms, 96 k-points): 34 min on 16 vCPUs (AMD EPYC).", "pydefect, finite-size charge corrections, 18 runs: 2 to 12 s each on 4 vCPUs, summing to 80 s.", "Its runs, timed or not, include those on the perfect crystal, and the semilocal search for the defect's structures."]}}